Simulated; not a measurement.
{"formula": "Zr", "space_group": "P6_3/mmc", "property": "Raman spectrum", "method": {"name": "harmonic modes at Γ, from force constants by perturbation theory in r²SCAN", "program": "The DFT code, with our own scripts for the modes and their symmetries", "known_error": "In our tests on 8 metals, half of 23 measured Raman lines were met within 2.1%, but three were 13 to 15% off."}, "notes": ["The lines' areas aren't calculated.", "The k-points can move a metal's low modes far: in our tests a denser mesh raised one by half in one metal, and made a large imaginary one real in another."], "caution": "Some of these results are doubtful; see the notes after them.", "structure": {"cell": {"a": 3.246, "c": 5.153}, "sites": [["Zr", "2c", "1/3", "2/3", 0.25]], "relaxed_in": "r²SCAN", "starting_structure": "a measured one from the Crystallography Open Database"}, "values": {"lines_allowed_by_symmetry": 1, "strongest_line_cm-1": 90, "strongest_line_percent_of_area": null, "strongest_line_efficiency_1e-9_per_cm_per_sr": null, "total_efficiency_1e-9_per_cm_per_sr": null, "lines": [{"frequency_cm-1": 90, "symmetry": "E2g"}], "optical_modes_by_where_symmetry_allows_them": {"Raman": "E2g", "neither Raman nor infrared": "B1g"}}, "ground_state": {"method": "r²SCAN", "program": "dft", "energy_above_hull_meV_per_atom": 12, "magnetic_order": "none"}, "notes_on_the_results": {"notes": ["In r²SCAN the crystal has no gap, so any laser would be in resonance.", "A separate calculation of its harmonic spectrum, by frozen waves, found no imaginary mode at its own wavevectors.", "The remaining notes are on the crystal's structure and ground state.", "r²SCAN puts another form of this element lower, and its energy above the hull is measured from that."]}, "run_times": {"this_property": ["r²SCAN DFPT Γ-point phonons with their ground state (2 atoms, 5,200 k-points): 42 s on 16 vCPUs (Intel Xeon)."]}}